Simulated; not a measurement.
{"material": "amorphous La₈₀Al₁₃Hf₇ oxide", "family": "amorphous high-κ oxides", "design": {"base": "La", "second": "Hf", "second_percent": 7, "third": "Al", "third_percent": 13, "fourth": null, "fourth_percent": 0, "nitrogen": 0}, "nominal_atomic_percent": {"Al": 5.13, "Hf": 2.76, "La": 31.56, "O": 60.55}, "method": "One cell of this glass, which learned potentials quenched from the melt and DFT then relaxed. One cell's values scatter about the glass's. Springs kept the hot anions from pairing. So fast a quench leaves more disorder than a real glass has, and the composition may really crystallise or unmix. VASP then calculated the cells in r²SCAN+rVV10 at one k-point, without spin. A cell counts as relaxed if no force is over 0.15 eV/Å. A learned potential proposes how the ions follow a strain or a field, and directions in which it slides are pinned. That can leave one cell's modulus a fifth too high. The moduli are Voigt's averages, an upper bound. Neighbours are counted within 1.32 times the cation's usual distance to its three nearest anions, and their means are over the cations. The mean bond length averages each kind of bond's median. The formation energy is from the elements' crystals and molecules, whose runs had their own cutoff and k-meshes, with no correction. The electrons' responses are plain r²SCAN's. The spectrum is of independent electrons on a finer mesh, with the empty bands raised by HSE06's shift. Tauc's line is fitted where α is 30,000 to 200,000 per cm, and no gap is given where it ends well below the cells' lowest transitions. The index is at 633 nm, from ε∞ in a finite field, with that spectrum's dispersion.", "check_against_measurements": {"summary": "Against measurements on dense films and bulk glasses of oxides and oxynitrides, this method's mean error, and its root-mean-square error in a change, were: density 1% low and 5% (45 cases); Young's modulus 18% low and 21% (29 cases); index 1% high and 3% (34 cases); dielectric constant κ 3% low and 37% (76 cases); Tauc gap 13% low and 23% (31 cases, and 1 with no value). Over amorphous materials of all sorts, they were 1% high and 2% for 50 bond lengths, and 1% high and 13% for 53 coordination numbers. No formation energy or thermal conductivity was compared.", "properties": {"density": {"bar": "met", "least_change_taken_as_resolved": "12%"}, "Young's modulus": {"bar": "missed, with an error in a change of 21% (23% among films), against a bar of 11% and 64% for predicting no change", "least_change_taken_as_resolved": "26%"}, "refractive index": {"bar": "missed, with an error in a change of 4.1% among films, against a bar of 3.5% and 19% for predicting no change", "least_change_taken_as_resolved": "7%"}, "dielectric constant κ": {"bar": "missed, with an error in a change of 37% (45% among films), against a bar of 15% and 90% for predicting no change", "least_change_taken_as_resolved": "57%"}, "Tauc gap": {"bar": "missed, with an error in a change of 23%, against a bar of 9% and 39% for predicting no change", "least_change_taken_as_resolved": "26%"}, "mean bond length": {"bar": "missed, with an error in a change of 2.7% among films, against a bar of 2% and 22% for predicting no change", "least_change_taken_as_resolved": "4%"}, "mean coordination number": {"bar": "missed, with an error in a change of 13% (15% among films), against a bar of 10% and 69% for predicting no change", "least_change_taken_as_resolved": "17%"}}}, "known_limit": "In the comparison with measurements, five of nine films with much La or Zr had a calculated κ of 1.6 to 1.8 times the measured one, though two of LaLuO₃ had a third too little. So a rise in κ that comes from adding either may not be real.", "atoms_in_the_cell": {"Al": 5, "Hf": 3, "La": 31, "O": 60}, "density_g_per_cm3": 6.301, "youngs_modulus_gpa": 93.138, "mean_coordination": 6.359, "mean_bond_length_angstrom": 2.397, "formation_energy_ev_per_atom": -3.649, "static_dielectric_constant": 24.699, "refractive_index": 2.054, "tauc_gap_ev": 5.235, "bulk_modulus_gpa": 78.735, "shear_modulus_gpa": 35.744, "electronic_dielectric_constant": 4.093, "hse06_gap_between_levels_at_gamma_ev": 4.992, "failures": [], "structure_from_the_learned_potential": {"cubic_cell_side_angstrom": 11.622, "positions_angstrom": {"Al": [[6.165, 3.508, 1.77], [2.956, 7.551, 8.682], [7.086, 6.977, 5.36], [6.69, 1.16, 3.534], [9.025, 10.785, 2.137]], "Hf": [[9.333, 2.125, 1.219], [1.206, 10.468, 4.678], [4.086, 0.594, 7.054]], "La": [[3.659, 8.744, 5.825], [7.282, 10.153, 5.311], [4.411, 5.128, 4.201], [7.785, 8.404, 0.088], [3.698, 1.653, 2.684], [6.529, 0.043, 0.455], [0.372, 6.278, 9.492], [8.934, 4.817, 3.544], [0.282, 2.621, 10.326], [5.889, 6.269, 8.708], [9.1, 5.283, 11.426], [9.113, 8.129, 7.953], [10.907, 9.612, 10.923], [3.139, 3.967, 7.978], [5.064, 9.322, 2.524], [3.463, 5.137, 0.051], [6.576, 3.096, 6.163], [0.766, 6.301, 5.776], [3.286, 9.244, 11.09], [1.047, 11.077, 8.174], [8.934, 0.368, 8.949], [3.502, 1.236, 10.498], [0.717, 3.992, 2.28], [1.757, 7.753, 2.472], [5.938, 10.016, 8.878], [10.046, 3.85, 7.488], [9.763, 1.195, 4.671], [1.085, 11.477, 1.385], [6.539, 2.848, 9.86], [1.625, 2.103, 5.508], [9.964, 8.166, 3.279]], "O": [[0.298, 9.641, 3.109], [9.758, 9.335, 1.305], [3.948, 1.778, 5.398], [10.798, 1.704, 8.45], [2.85, 6.74, 4.471], [10.007, 7.504, 10.365], [1.687, 4.351, 9.87], [1.087, 8.754, 5.746], [6.892, 5.471, 4.487], [4.898, 4.836, 6.635], [7.995, 2.687, 8.03], [11.155, 6.0, 3.68], [10.287, 0.308, 1.341], [8.395, 10.443, 10.713], [0.013, 0.201, 5.708], [5.465, 0.033, 3.062], [7.126, 5.141, 10.359], [5.638, 9.508, 11.494], [2.536, 3.585, 3.723], [9.296, 10.607, 3.887], [1.466, 5.775, 1.098], [1.287, 9.239, 0.575], [1.996, 2.388, 0.864], [7.387, 0.95, 5.116], [3.737, 7.849, 1.384], [5.795, 8.133, 4.781], [5.0, 4.803, 1.875], [3.025, 9.626, 3.714], [1.696, 8.651, 9.244], [7.954, 10.239, 7.478], [0.709, 3.986, 6.475], [2.214, 6.323, 7.706], [2.563, 11.024, 6.212], [2.357, 1.67, 7.893], [5.29, 10.647, 6.573], [8.779, 6.626, 1.769], [4.344, 3.708, 9.96], [10.751, 6.399, 7.498], [4.437, 8.214, 8.014], [1.678, 0.633, 3.51], [1.079, 0.219, 10.513], [7.39, 6.597, 7.049], [10.657, 3.479, 0.542], [3.624, 11.102, 8.946], [3.675, 6.833, 10.121], [8.943, 3.397, 5.432], [7.39, 9.912, 2.013], [10.295, 2.757, 3.063], [8.047, 0.92, 2.406], [10.488, 4.524, 9.669], [7.187, 8.052, 9.387], [8.467, 1.758, 11.075], [5.185, 2.117, 7.825], [5.975, 0.525, 9.954], [7.923, 3.713, 1.549], [3.552, 11.408, 0.753], [5.474, 2.25, 0.727], [8.526, 8.008, 5.125], [10.552, 10.181, 8.702], [6.025, 2.789, 3.432]]}}, "structure_relaxed_by_dft": {"cubic_cell_side_angstrom": 11.609, "positions_angstrom": {"Al": [[6.152, 3.488, 1.718], [2.914, 7.59, 8.651], [7.069, 6.932, 5.38], [6.681, 1.127, 3.498], [8.996, 10.77, 2.139]], "Hf": [[9.331, 2.118, 1.222], [1.217, 10.456, 4.685], [4.058, 0.585, 7.12]], "La": [[3.658, 8.747, 5.813], [7.257, 10.133, 5.302], [4.414, 5.183, 4.15], [7.78, 8.359, 0.125], [3.687, 1.638, 2.716], [6.523, 0.024, 0.378], [0.443, 6.215, 9.543], [8.919, 4.806, 3.527], [0.208, 2.565, 10.26], [5.865, 6.232, 8.731], [9.167, 5.268, 11.423], [9.106, 8.074, 7.978], [10.886, 9.592, 10.92], [3.184, 3.943, 7.959], [5.044, 9.297, 2.515], [3.502, 5.236, 0.048], [6.516, 3.083, 6.132], [0.759, 6.315, 5.792], [3.25, 9.278, 11.06], [0.98, 11.019, 8.129], [8.857, 0.352, 8.948], [3.374, 1.261, 10.562], [0.734, 3.977, 2.273], [1.728, 7.737, 2.453], [5.947, 9.953, 8.849], [9.963, 3.901, 7.475], [9.749, 1.198, 4.712], [1.033, 11.465, 1.422], [6.533, 2.879, 9.841], [1.617, 2.108, 5.54], [9.93, 8.157, 3.307]], "O": [[0.275, 9.627, 3.149], [9.748, 9.308, 1.339], [3.965, 1.783, 5.47], [10.711, 1.721, 8.379], [2.816, 6.757, 4.467], [10.064, 7.456, 10.383], [1.798, 4.193, 9.924], [1.096, 8.764, 5.796], [6.89, 5.444, 4.467], [4.852, 4.816, 6.521], [7.909, 2.745, 7.98], [11.169, 6.029, 3.668], [10.272, 0.292, 1.353], [8.444, 10.405, 10.777], [0.016, 0.193, 5.728], [5.441, 11.609, 3.069], [7.305, 5.139, 10.26], [5.624, 9.511, 11.463], [2.576, 3.583, 3.693], [9.251, 10.611, 3.899], [1.433, 5.766, 1.042], [1.284, 9.243, 0.603], [2.008, 2.296, 0.904], [7.361, 0.947, 5.091], [3.74, 7.795, 1.392], [5.774, 8.08, 4.783], [5.029, 4.811, 1.828], [2.999, 9.642, 3.702], [1.654, 8.71, 9.171], [7.934, 10.176, 7.455], [0.625, 3.983, 6.402], [2.21, 6.289, 7.742], [2.568, 11.008, 6.244], [2.302, 1.636, 7.908], [5.269, 10.643, 6.584], [8.783, 6.614, 1.783], [4.606, 4.27, 9.762], [10.758, 6.381, 7.538], [4.413, 8.186, 7.983], [1.665, 0.638, 3.538], [1.063, 0.192, 10.516], [7.384, 6.505, 7.057], [10.69, 3.451, 0.561], [3.672, 11.126, 9.047], [3.541, 6.971, 10.166], [8.894, 3.391, 5.406], [7.366, 9.879, 2.019], [10.287, 2.738, 3.071], [8.005, 0.883, 2.339], [10.559, 4.496, 9.661], [7.2, 8.016, 9.421], [8.563, 1.801, 11.019], [5.061, 2.163, 7.957], [6.307, 0.469, 9.795], [7.913, 3.682, 1.531], [3.555, 11.421, 0.729], [5.44, 2.29, 0.594], [8.503, 7.968, 5.151], [10.501, 10.151, 8.7], [5.987, 2.739, 3.354]]}}, "run_times": ["melt and quench on the learned potential PET-MAD-S 1.6 (with VASP's single points, to correct its pressure), 6 runs (96 to 99 atoms): 6,601 to 13,458 s each on 4 vCPUs (AMD EPYC).", "r²SCAN+rVV10 relaxation in VASP, 6 runs (96 to 99 atoms): 644 to 2,535 s each on 16 vCPUs (AMD EPYC, Intel Xeon).", "r²SCAN response to a field in VASP, 4 runs (96 to 99 atoms): 1,674 to 3,567 s each on 16 vCPUs (AMD EPYC, Intel Xeon).", "r²SCAN+rVV10 force constants in VASP, 4 runs (96 to 99 atoms): 816 to 1,522 s each on 16 vCPUs (Intel Xeon).", "r²SCAN+rVV10 elastic constants in VASP, 6 runs (96 to 99 atoms): 1,346 to 3,901 s each on 16 vCPUs (AMD EPYC, Intel Xeon).", "HSE06 levels in VASP, 4 runs (96 to 99 atoms): 327 to 463 s each on 16 vCPUs (AMD EPYC, Intel Xeon).", "r²SCAN optical spectrum in VASP, 4 runs (96 to 99 atoms): 1,166 to 1,642 s each on 16 vCPUs (AMD EPYC, Intel Xeon)."]}